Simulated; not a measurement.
{"formula": "SrGaOsO6", "space_group": "P312", "property": "refractive index and optical absorption", "method": {"name": "r²SCAN by independent particles, moved to HSE06's gap, without excitons, local fields, phonons or spin–orbit coupling", "program": "dft", "known_error": "We have no test on magnets, and in our tests on 54 other crystals with direct gaps over 1.2 eV, it missed the refractive index measured below the gap by 3% on average."}, "notes": ["Spin–orbit coupling, which is left out, may change the gap and this spectrum.", "The onsets share the error of HSE06's gap. In our one test on a magnet of a 4d or 5d metal HSE06's gap was about 2 eV wider than the measured one, and in 44 magnetic insulators of 3d metals it missed by 0.7 eV on average.", "The remaining notes are on the crystal's structure and ground state.", "The ground state's two gaps alone don't show whether spin–orbit coupling has inverted the bands.", "The magnetic orders were compared without spin–orbit coupling, which is strong on Os, and can change which is lowest.", "r²SCAN can choose the wrong magnetic order, or give one to a crystal that really has none."], "caution": "Some of these results are doubtful; see the notes after them.", "values": {"refractive_index_at_long_wavelengths": 2.46, "electronic_permittivity": 6.06, "refractive_index_at_589_nm": 2.14, "refractive_index_at_589_nm_by_polarisation": {"across c": 2.03, "along c": 2.42}, "birefringence_at_long_wavelengths": 0.305, "birefringence_at_589_nm": 0.481, "abbe_number": null, "onset_of_direct_absorption_at_1_per_μm_eV": 1.49, "onset_above_band_gap_eV": 0.15, "onset_of_direct_absorption_at_10_per_μm_eV": 1.66, "direct_absorption_at_589_nm_per_μm": 12, "efficiency_of_an_ideal_solar_cell_0.5_μm_thick_by_direct_absorption_percent": 25.0}, "structure": {"cell": {"a": 5.162, "c": 5.289}, "sites": [["Sr", "1a", 0, 0, 0], ["Ga", "1d", "1/3", "2/3", 0.5], ["Os", "1f", "2/3", "1/3", 0.5], ["O", "6l", 0.3956, 0.0123, 0.7029]], "relaxed_in": "r²SCAN", "starting_structure": "a calculated one from the Alexandria database"}, "ground_state": {"method": "r²SCAN", "program": "dft", "energy_above_hull_meV_per_atom": 36, "magnetic_order": "antiferromagnetic"}, "notes_on_the_results": {"notes": ["Every transition is moved up by 1.12 eV, which makes the least direct gap 1.48 eV, as in HSE06. The band gap in HSE06 is 1.35 eV, and without phonons nothing is absorbed between the two.", "The transition across r²SCAN's least direct gap is forbidden or nearly so: its Kane energy 2|p|²/m is under 0.01 eV. No transition at that point up to 3.0 eV higher has a mean Kane energy of 1 eV.", "The polarisations' onsets lie close together: their spread, from where one reaches 1 per μm to where all do, is 0.07 eV.", "Up to 8 eV, the mean ε₂, smoothed by 0.1 eV, has peaks of 5.9 at 1.8 eV, 3.7 at 2.3 eV and 8.6 at 4.2 eV.", "Light of 589 nm lies above the direct gap, so the index there is the real part of a complex one, which we haven't tested and which can change fast with the wavelength. The mean index doesn't rise from 656 nm to 486, where it is 2.07 and 1.82, so it has no Abbe number.", "Sunlight (AM1.5G) offers 34.8 mA/cm² above the band gap of 1.35 eV, of which a film 500 nm thick on a mirror, with no reflection at its front, absorbs 26.0 by direct transitions. With only the radiative loss of a perfect absorber with that gap, a film's efficiency would be 25.0%. That is as uncertain as the absorption near the edge.", "The shift exceeds the gap that it corrects, so the strength of the absorption near the edge is uncertain. Where that absorption is strong, the index is uncertain too, even at long wavelengths. In a magnet one shift for all transitions is crude, and those within an ion's own shell, which colour many such crystals, are missing. Its magnetic order, with its orbitals, has less symmetry than the given structure, and so adds to any difference between polarisations. Domains, or warmth, would average that part out. If p, d or f levels of Os form a band edge, spin–orbit coupling mixes them, which can brighten a weak or forbidden transition, though not one that parity forbids.", "The order of its spins splits polarisations that the given structure makes alike, so the spread of the onsets is unsure, and the birefringence may owe something to that order.", "HSE06 can hold up moments and open a false gap in a compound of a 4d or 5d metal that is really a metal, as many ruthenates and molybdates are.", "The remaining notes are on the crystal's structure and ground state.", "Without a U, the gap in r²SCAN of a compound with moments on an open d shell can be several times too narrow."]}, "run_times": {"this_property": ["HSE06 single point with band energies (18 atoms, 36 k-points, bands at 5 k-points, spin-polarised): 1.8 min on 16 vCPUs (Intel Xeon).", "r²SCAN single point with independent-particle optics (18 atoms, 500 k-points, 149 bands, k·p interpolation between the k-points, spin-polarised): 4.0 min on 16 vCPUs (Intel Xeon).", "r²SCAN single point with independent-particle optics (18 atoms, 500 k-points, 1 k-point for the optics, 42 empty bands, spin-polarised): 2.0 min on 16 vCPUs (Intel Xeon).", "Together these used 2.1 vCPU-hours."]}}